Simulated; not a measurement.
{"formula": "BaCu2Se2", "space_group": "I4/mmm", "property": "Seebeck coefficient against doping and temperature", "of": {"carriers": "holes"}, "method": {"name": "Boltzmann equation at a constant relaxation time, on HSE06's bands with spin–orbit coupling, as our own script fitted them to its levels and r²SCAN's", "program": "The DFT code and BoltzTraP2 26.3.1", "known_error": "In our tests on 16 doped crystals with gaps under 1 eV in r²SCAN, it missed 66 measured coefficients by 20 μV/K in the median, and nine in ten by under 70."}, "notes": ["BoltzTraP2 interpolated the bands from 157 k-points that symmetry leaves distinct, and misses further points near the edges by about 1 meV.", "Each mass is that of one parabolic band with as many holes and the same conductivity or Seebeck coefficient.", "The values without an axis are for grains of all orientations side by side.", "While one sign of carrier conducts, the coefficient depends on how the relaxation time changes with energy, and not on its length. The second set of values has scattering in proportion to the density of states, which in doped crystals missed measurements by more, nearly always falling short, and sometimes had the wrong sign.", "Doping only moves the Fermi level in the static crystal's bands, which is crude at 10²¹ per cm³. Phonon drag and polarons are left out, and whether the crystal can be so doped or so heated isn't calculated.", "The remaining notes are on the crystal's structure and ground state.", "A real form can lie above another if it is made at high pressure or temperature. DFT can also misrank two forms, as r²SCAN puts rutile above anatase, and hcp Co above bcc.", "r²SCAN puts Cu's and Ag's filled d levels too high, so such a compound's gap is typically 0.6 to 1.1 eV too narrow, and can close."], "caution": "Some of these results are doubtful; see the notes after them.", "structure": {"cell": {"a": 4.038, "c": 13.185}, "sites": [["Ba", "2a", 0, 0, 0], ["Cu", "4d", 0, 0.5, 0.25], ["Se", "4e", 0, 0, 0.3621]], "relaxed_in": "r²SCAN", "starting_structure": "a measured one from the Crystallography Open Database"}, "values": {"net_doping_per_cm3": [1e+18, 1e+19, 1e+20, 1e+21], "seebeck_coefficient_microvolt_per_K": {"300 K": [426, 238, 104, 65], "600 K": [577, 382, 214, 124], "900 K": [671, 492, 307, 170]}, "seebeck_coefficient_with_scattering_by_density_of_states_microvolt_per_K": {"300 K": [344, 158, 26, -26], "600 K": [464, 269, 95, 11], "900 K": [524, 353, 166, 51]}, "seebeck_coefficient_by_axis_microvolt_per_K": {"a": {"300 K": [467, 284, 151, 80], "600 K": [646, 450, 272, 147], "900 K": [712, 548, 357, 194]}, "c": {"300 K": [413, 222, 75, 35], "600 K": [533, 337, 164, 76], "900 K": [624, 428, 242, 115]}}, "conductivity_over_relaxation_time_1e18_per_ohm_m_s": {"300 K": [0.062, 0.58, 4.1, 20], "600 K": [0.037, 0.37, 3.1, 19], "900 K": [0.027, 0.26, 2.4, 19]}, "conductivity_over_relaxation_time_by_axis_1e18_per_ohm_m_s": {"a": {"300 K": [0.023, 0.22, 2.3, 20], "600 K": [0.022, 0.22, 2.2, 20], "900 K": [0.021, 0.21, 2.1, 20]}, "c": {"300 K": [0.14, 1.3, 7.7, 20], "600 K": [0.068, 0.66, 5.0, 19], "900 K": [0.037, 0.37, 3.2, 17]}}, "undoped_seebeck_coefficient_microvolt_per_K": {"600 K": -335, "900 K": -308}, "undoped_seebeck_coefficient_with_scattering_by_density_of_states_microvolt_per_K": {"600 K": -385, "900 K": -457}, "undoped_seebeck_coefficient_by_axis_microvolt_per_K": {"a": {"600 K": -751, "900 K": -494}, "c": {"600 K": 1100, "900 K": 802}}, "undoped_conductivity_over_relaxation_time_1e18_per_ohm_m_s": {"600 K": 6.8e-05, "900 K": 0.0058}, "undoped_conductivity_over_relaxation_time_by_axis_1e18_per_ohm_m_s": {"a": {"600 K": 7.9e-05, "900 K": 0.0075}, "c": {"600 K": 4.6e-05, "900 K": 0.0025}}, "undoped_carriers_of_each_sign_per_cm3": {"600 K": 640000000000000.0, "900 K": 6.5e+16}, "fermi_level_below_the_valence_band_top_eV": {"300 K": [-0.06, 0.0, 0.09, 0.25], "600 K": [-0.21, -0.09, 0.04, 0.22], "900 K": [-0.4, -0.22, -0.03, 0.19]}, "conductivity_mass_in_electron_masses": {"300 K": [0.45, 0.48, 0.69, 1.4], "600 K": [0.75, 0.77, 0.9, 1.5], "900 K": [1.1, 1.1, 1.2, 1.5]}, "seebeck_mass_in_electron_masses": {"300 K": [0.59, 0.61, 0.81, 2.2], "600 K": [0.95, 0.98, 1.2, 2.4], "900 K": [1.5, 1.5, 1.7, 2.5]}, "highest_power_factor_over_relaxation_time_1e10_W_per_m_K2_s": {"300 K": 8.3, "600 K": 30, "900 K": 55}, "doping_at_that_power_factor_per_cm3": {"300 K": 1e+21, "600 K": 1e+21, "900 K": 1e+21}, "seebeck_coefficient_at_that_power_factor_microvolt_per_K": {"300 K": 65, "600 K": 124, "900 K": 170}, "with_a_coefficient_of_at_least_100_microvolt_per_K": {"highest_power_factor_over_relaxation_time_1e10_W_per_m_K2_s": {"300 K": 4.4}, "doping_at_that_power_factor_per_cm3": {"300 K": 1e+20}, "seebeck_coefficient_at_that_power_factor_microvolt_per_K": {"300 K": 101}}, "gap_of_these_bands_eV": 1.16}, "ground_state": {"method": "r²SCAN", "program": "dft", "energy_above_hull_meV_per_atom": 28, "magnetic_order": "none"}, "notes_on_the_results": {"notes": ["The bands are r²SCAN's, corrected by a fit to HSE06's own levels at 42 k-points. Near the edges the fit misses a point that is left out of it by about 8 meV, on average.", "The bands have a gap of 1.16 eV, against a gap of 0.63 eV in r²SCAN with spin–orbit coupling.", "Within 0.3 eV of their top, the valence bands have maxima at Γ (one valley), at Γ (one valley, 0.10 eV lower) and at a point near k = (0.11, 0.11, 1) (4 valleys, 0.23 eV lower). Here k is in the reciprocal axes of the conventional cell. Valleys with a barrier of under 15 meV between them count as one.", "The undoped crystal's own electrons and holes change the coefficient by 10 μV/K or more up to 10¹⁸ per cm³ at 900 K, and the second set's often at heavier doping and lower temperature too. Those values hang on the gap, and on giving electrons and holes the same relaxation time.", "The undoped values hang on the gap, and the coefficient above all on the assumption that electrons and holes have the same relaxation time. At 600 and 900 K they hold only for a perfect crystal, since a real one's defects can outnumber so few carriers. At 600 K the coefficient can be tens of μV/K off, since the sums count no state over 18 kT from the Fermi level. At 300 K the gap is too wide for the sums to give them.", "The highest power factor is sought among the dopings of 10¹⁷ to 10²¹ per cm³ that give the coefficient the carriers' own sign, and leave the Fermi level within 0.5 eV of the gap. At 300, 600 and 900 K it is still rising at one of those limits. At 300 K its coefficient is under 100 μV/K in size, so the carriers' own conduction of heat would leave a poor thermoelectric.", "The remaining notes are on the crystal's structure and ground state.", "Another structure of this formula, a measured one (COD 1521194) in space group Pnma, lies 27 meV per atom below the crystal."]}, "run_times": {"this_property": ["r²SCAN+SOC single point with band energies, 5 runs (5 atoms, 147 k-points): from 11 s (bands at 7 k-points) to 22 s (bands at 48 k-points) on 4 vCPUs (AMD EPYC), summing to 77 s.", "r²SCAN+SOC single point with band energies (5 atoms, 147 k-points, bands at 99 k-points): 13 s on 16 vCPUs (AMD EPYC).", "Gaussian-process model of a hybrid's correction to the bands, 3 runs: 1 s each on 4 vCPUs (AMD EPYC), summing to 3 s.", "HSE06+SOC single point with band energies, 2 runs (5 atoms, 75 k-points, light settings): 45 s (bands at 12 k-points) and 51 s (bands at 18 k-points) on 16 vCPUs (AMD EPYC).", "BoltzTraP2, band interpolation and Boltzmann transport (5 atoms, 5 bands, 157 irreducible k-points): 14 s on 4 vCPUs (AMD EPYC).", "BoltzTraP2, band interpolation and search for valleys (5 atoms, 5 bands, 157 irreducible k-points): 13 s on 4 vCPUs (AMD EPYC).", "Together these used 36 vCPU-minutes."]}}